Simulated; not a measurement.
{"material": "amorphous Al₅₅Hf₄₅ oxide", "family": "amorphous high-κ oxides", "design": {"base": "Al", "second": "Hf", "second_percent": 45, "third": null, "third_percent": 0, "fourth": null, "fourth_percent": 0, "nitrogen": 0}, "nominal_atomic_percent": {"Al": 20.18, "Hf": 16.51, "O": 63.3}, "method": "One cell of this glass, which learned potentials quenched from the melt and DFT then relaxed. One cell's values scatter about the glass's. Springs kept the hot anions from pairing. So fast a quench leaves more disorder than a real glass has, and the composition may really crystallise or unmix. VASP then calculated the cells in r²SCAN+rVV10 at one k-point, without spin. A cell counts as relaxed if no force is over 0.15 eV/Å. A learned potential proposes how the ions follow a strain or a field, and directions in which it slides are pinned. That can leave one cell's modulus a fifth too high. The moduli are Voigt's averages, an upper bound. Neighbours are counted within 1.32 times the cation's usual distance to its three nearest anions, and their means are over the cations. The mean bond length averages each kind of bond's median. The formation energy is from the elements' crystals and molecules, whose runs had their own cutoff and k-meshes, with no correction. The electrons' responses are plain r²SCAN's. The spectrum is of independent electrons on a finer mesh, with the empty bands raised by HSE06's shift. Tauc's line is fitted where α is 30,000 to 200,000 per cm, and no gap is given where it ends well below the cells' lowest transitions. The index is at 633 nm, from ε∞ in a finite field, with that spectrum's dispersion.", "check_against_measurements": {"summary": "Against measurements on dense films and bulk glasses of oxides and oxynitrides, this method's mean error, and its root-mean-square error in a change, were: density 1% low and 5% (45 cases); Young's modulus 18% low and 21% (29 cases); index 1% high and 3% (34 cases); dielectric constant κ 3% low and 37% (76 cases); Tauc gap 13% low and 23% (31 cases, and 1 with no value). Over amorphous materials of all sorts, they were 1% high and 2% for 50 bond lengths, and 1% high and 13% for 53 coordination numbers. No formation energy or thermal conductivity was compared.", "properties": {"density": {"bar": "met", "least_change_taken_as_resolved": "12%"}, "Young's modulus": {"bar": "missed, with an error in a change of 21% (23% among films), against a bar of 11% and 64% for predicting no change", "least_change_taken_as_resolved": "26%"}, "refractive index": {"bar": "missed, with an error in a change of 4.1% among films, against a bar of 3.5% and 19% for predicting no change", "least_change_taken_as_resolved": "7%"}, "dielectric constant κ": {"bar": "missed, with an error in a change of 37% (45% among films), against a bar of 15% and 90% for predicting no change", "least_change_taken_as_resolved": "57%"}, "Tauc gap": {"bar": "missed, with an error in a change of 23%, against a bar of 9% and 39% for predicting no change", "least_change_taken_as_resolved": "26%"}, "mean bond length": {"bar": "missed, with an error in a change of 2.7% among films, against a bar of 2% and 22% for predicting no change", "least_change_taken_as_resolved": "4%"}, "mean coordination number": {"bar": "missed, with an error in a change of 13% (15% among films), against a bar of 10% and 69% for predicting no change", "least_change_taken_as_resolved": "17%"}}}, "atoms_in_the_cell": {"Al": 20, "Hf": 16, "O": 62}, "density_g_per_cm3": 6.534, "youngs_modulus_gpa": 184.876, "mean_coordination": 5.556, "mean_bond_length_angstrom": 1.968, "formation_energy_ev_per_atom": -3.482, "bulk_modulus_gpa": 150.425, "shear_modulus_gpa": 71.372, "failures": [], "structure_from_the_learned_potential": {"cubic_cell_side_angstrom": 10.382, "positions_angstrom": {"Al": [[7.275, 0.748, 6.565], [9.218, 6.62, 3.661], [7.402, 3.91, 9.216], [7.494, 5.119, 1.212], [9.101, 9.273, 4.371], [4.737, 3.676, 1.832], [0.826, 1.477, 4.678], [0.696, 5.836, 7.682], [8.626, 8.103, 7.428], [3.543, 8.355, 4.316], [0.917, 9.4, 6.406], [0.52, 4.4, 4.679], [8.973, 0.125, 9.008], [5.888, 9.252, 8.631], [6.515, 1.265, 0.541], [1.042, 8.808, 2.418], [1.365, 1.115, 0.228], [5.005, 6.217, 10.139], [3.444, 3.252, 4.386], [3.073, 5.782, 5.376]], "Hf": [[4.157, 1.736, 9.452], [5.328, 3.214, 6.723], [4.2, 8.936, 0.645], [3.845, 0.816, 2.728], [2.529, 5.851, 2.019], [7.074, 3.021, 3.723], [2.598, 4.488, 9.376], [0.04, 2.337, 7.543], [6.041, 6.498, 5.147], [9.104, 0.908, 2.022], [8.282, 5.102, 6.632], [3.786, 0.334, 6.463], [6.462, 9.311, 3.582], [0.847, 8.243, 9.861], [10.144, 4.01, 1.57], [3.15, 7.682, 7.724]], "O": [[4.643, 9.059, 7.432], [1.111, 4.098, 7.918], [9.456, 6.449, 7.649], [4.11, 7.018, 1.243], [8.754, 1.123, 7.495], [2.728, 9.271, 2.901], [9.7, 5.599, 5.119], [6.634, 5.477, 10.128], [8.784, 5.769, 2.173], [2.309, 1.805, 3.743], [1.276, 7.414, 1.344], [2.746, 6.751, 3.878], [5.45, 0.076, 9.888], [0.242, 1.019, 9.151], [5.37, 9.941, 2.01], [4.644, 4.694, 5.358], [2.363, 2.538, 9.998], [4.97, 2.469, 3.547], [0.739, 4.977, 3.049], [6.603, 4.49, 7.645], [4.79, 2.04, 1.131], [4.099, 3.41, 8.309], [2.837, 8.6, 9.655], [7.017, 2.38, 5.639], [10.366, 2.876, 5.436], [7.41, 9.498, 7.822], [8.913, 3.706, 7.994], [10.206, 0.321, 3.821], [2.173, 4.277, 5.158], [7.224, 4.865, 4.835], [5.568, 7.954, 9.794], [9.405, 8.762, 9.03], [9.644, 8.868, 6.078], [3.741, 2.246, 5.85], [4.229, 7.094, 5.939], [5.608, 1.128, 7.253], [10.281, 8.071, 3.578], [9.018, 2.924, 3.042], [6.401, 2.521, 9.639], [2.985, 0.387, 0.81], [8.186, 0.597, 0.141], [7.15, 1.552, 2.233], [3.423, 4.236, 2.863], [3.056, 0.677, 8.23], [1.368, 6.386, 9.191], [7.263, 6.965, 6.691], [3.913, 6.084, 8.718], [1.29, 8.627, 7.878], [8.267, 9.557, 2.685], [1.061, 0.792, 6.307], [0.319, 2.066, 1.334], [4.099, 4.7, 0.476], [4.624, 10.127, 4.477], [6.322, 4.363, 2.274], [7.541, 10.161, 5.085], [7.745, 7.584, 4.178], [0.462, 9.862, 1.028], [8.546, 3.98, 0.295], [5.234, 7.727, 3.75], [1.402, 4.709, 0.662], [2.535, 9.104, 5.689], [1.922, 6.403, 6.592]]}}, "structure_relaxed_by_dft": {"cubic_cell_side_angstrom": 10.37, "positions_angstrom": {"Al": [[7.266, 0.762, 6.556], [9.222, 6.609, 3.661], [7.392, 3.896, 9.207], [7.495, 5.122, 1.206], [9.079, 9.245, 4.366], [4.739, 3.676, 1.822], [0.813, 1.472, 4.677], [0.69, 5.833, 7.677], [8.606, 8.083, 7.422], [3.558, 8.344, 4.313], [0.911, 9.377, 6.393], [0.514, 4.392, 4.676], [8.944, 0.113, 8.988], [5.884, 9.233, 8.628], [6.499, 1.248, 0.553], [1.047, 8.798, 2.421], [1.366, 1.114, 0.228], [5.002, 6.204, 10.122], [3.434, 3.25, 4.381], [3.07, 5.786, 5.366]], "Hf": [[4.159, 1.736, 9.437], [5.319, 3.225, 6.708], [4.184, 8.922, 0.656], [3.839, 0.827, 2.729], [2.526, 5.843, 2.017], [7.067, 3.018, 3.72], [2.592, 4.48, 9.356], [0.053, 2.318, 7.547], [6.041, 6.505, 5.138], [9.102, 0.904, 2.01], [8.268, 5.083, 6.627], [3.774, 0.338, 6.448], [6.464, 9.319, 3.562], [0.839, 8.228, 9.851], [10.135, 4.007, 1.571], [3.148, 7.678, 7.721]], "O": [[4.639, 9.056, 7.427], [1.093, 4.091, 7.9], [9.433, 6.431, 7.647], [4.104, 6.995, 1.234], [8.747, 1.13, 7.486], [2.745, 9.253, 2.883], [9.681, 5.587, 5.119], [6.631, 5.468, 10.112], [8.784, 5.782, 2.158], [2.296, 1.803, 3.741], [1.287, 7.407, 1.346], [2.751, 6.743, 3.867], [5.436, 0.068, 9.875], [0.241, 0.992, 9.143], [5.365, 9.949, 1.997], [4.634, 4.704, 5.352], [2.352, 2.534, 9.974], [4.972, 2.466, 3.556], [0.727, 4.988, 3.052], [6.585, 4.494, 7.646], [4.776, 2.036, 1.137], [4.087, 3.406, 8.286], [2.83, 8.589, 9.643], [7.032, 2.399, 5.648], [10.355, 2.872, 5.441], [7.404, 9.501, 7.818], [8.89, 3.689, 7.99], [10.188, 0.313, 3.818], [2.169, 4.28, 5.142], [7.205, 4.863, 4.824], [5.56, 7.939, 9.788], [9.381, 8.736, 9.023], [9.622, 8.853, 6.077], [3.728, 2.252, 5.844], [4.225, 7.113, 5.91], [5.599, 1.141, 7.236], [10.282, 8.058, 3.583], [9.014, 2.918, 3.046], [6.379, 2.513, 9.638], [2.976, 0.39, 0.811], [8.171, 0.595, 0.139], [7.139, 1.533, 2.243], [3.418, 4.217, 2.851], [3.045, 0.678, 8.218], [1.371, 6.376, 9.183], [7.248, 6.961, 6.691], [3.909, 6.077, 8.705], [1.281, 8.609, 7.867], [8.266, 9.537, 2.669], [1.063, 0.78, 6.3], [0.323, 2.067, 1.327], [4.102, 4.683, 0.462], [4.617, 10.113, 4.476], [6.326, 4.354, 2.266], [7.529, 10.162, 5.078], [7.757, 7.59, 4.185], [0.459, 9.851, 1.037], [8.538, 3.968, 0.3], [5.244, 7.724, 3.722], [1.405, 4.699, 0.663], [2.525, 9.09, 5.669], [1.928, 6.391, 6.593]]}}, "run_times": ["melt and quench on the learned potential PET-MAD-S 1.6 (with VASP's single points, to correct its pressure), 6 runs (98 to 101 atoms): 3,784 to 8,067 s each on 4 vCPUs (AMD EPYC, Intel Xeon).", "r²SCAN+rVV10 relaxation in VASP, 6 runs (98 to 101 atoms): 325 to 1,130 s each on 16 vCPUs (AMD EPYC, Intel Xeon).", "r²SCAN response to a field in VASP, 4 runs (98 to 101 atoms): 1,014 to 2,770 s each on 16 vCPUs (AMD EPYC, Intel Xeon).", "r²SCAN+rVV10 force constants in VASP, 4 runs (98 to 101 atoms): 543 to 718 s each on 16 vCPUs (AMD EPYC, Intel Xeon).", "r²SCAN+rVV10 elastic constants in VASP, 6 runs (98 to 101 atoms): 712 to 1,815 s each on 16 vCPUs (AMD EPYC, Intel Xeon).", "HSE06 levels in VASP, 4 runs (98 to 101 atoms): 159 to 242 s each on 16 vCPUs (AMD EPYC).", "r²SCAN optical spectrum in VASP, 4 runs (98 to 101 atoms): 564 to 756 s each on 16 vCPUs (AMD EPYC)."]}